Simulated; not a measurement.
{"formula": "Np2PuScP4", "space_group": "P2/m", "property": "magnetic ground state among collinear orders", "method": {"name": "r²SCAN", "program": "dft", "known_error": "On compounds of Ce, Yb and the actinides in our tests, it told rightly whether a magnet has a net moment or is an antiferromagnet in 29 of 41, and gave moments to 30 of 43 that have no magnetic order."}, "notes": ["The moments are spins alone, and a site's is that within a sphere whose radius is about 0.4 of its atom's shortest bond.", "A label such as Np1 counts that element's sites, in the structure's order.", "The polarisation is averaged over about 0.1 eV.", "A partly filled 5f shell has several states in r²SCAN, and a calculation can end in one that is up to 0.1 eV per atom above the lowest, with another gap and another ranking of the magnetic orders. In our tests, r²SCAN's volumes for metals with moments on uranium, plutonium or americium ran from 6% too small to 15% too large.", "The moments on neptunium and plutonium are the spins alone, without the orbital moment, which opposes the spin and is usually as large or larger. The real moments on neptunium and plutonium, and their order, may be quite different, and in many such metals they vanish. With five 5f electrons plutonium's real moment is about 1 μB at most, and with six it is zero, so a larger spin here doesn't mean a larger real moment.", "DFT can miss strong correlation in the 5f bands of neptunium and plutonium, so the real states at the Fermi level may be quite different.", "r²SCAN can give a metal moments that are too large, or that the real one lacks, and can choose the wrong order."], "caution": "Some of these results are doubtful; see the notes after them.", "structure": {"cell": {"a": 6.917, "b": 3.976, "c": 6.959, "beta": 109.31}, "sites": [["Np", "1a", 0, 0, 0], ["Np", "1e", 0.5, 0.5, 0], ["Pu", "1f", 0, 0.5, 0.5], ["Sc", "1g", 0.5, 0, 0.5], ["P", "2m", 0.2549, 0, 0.7442], ["P", "2n", 0.2617, 0.5, 0.2617]], "relaxed_in": "r²SCAN", "starting_structure": "a calculated one from the Alexandria database"}, "values": {"magnetic_order": "ferrimagnetic", "kind_of_order_is_decided_in_this_method": false, "net_moment_μB_per_formula_unit": 4.92, "magnetisation_T": 0.32, "site_moments_μB": {"Np1": -3.52, "Np2": 3.44, "Pu": 4.57, "P1": -0.08}, "with_spin_orbit": {"sizes_of_spin_moments_μB": {"Np": 3.26, "Pu": 4.35}, "net_spin_moment_μB_per_formula_unit": 4.82}, "without_it_on_the_same_k_points": {"sizes_of_spin_moments_μB": {"Np": 3.45, "Pu": 4.6}, "net_spin_moment_μB_per_formula_unit": 4.98}, "list_of_orders": [{"order": "spins opposed in none of the Np1–Np1 pairs at 3.98 Å, half of the Np1–Np2 pairs at 3.98 Å and none of the Np2–Pu pairs at 4.00 Å", "energy_meV_per_magnetic_atom": -20}, {"order": "the ground state's order (spins opposed in none of the Np1–Np1 pairs at 3.98 Å, all of the Np1–Np2 pairs at 3.98 Å and none of the Np2–Pu pairs at 4.00 Å)", "energy_meV_per_magnetic_atom": -4.1}, {"order": "parallel spins", "energy_meV_per_magnetic_atom": 0}, {"order": "spins opposed in all of the Np1–Np1 pairs at 3.98 Å, half of the Np1–Np2 pairs at 3.98 Å and all of the Np2–Pu pairs at 4.00 Å", "energy_meV_per_magnetic_atom": 1.4}, {"order": "Np opposed to Pu (spins opposed in none of the Np1–Np1 pairs at 3.98 Å, none of the Np1–Np2 pairs at 3.98 Å and all of the Np2–Pu pairs at 4.00 Å)", "energy_meV_per_magnetic_atom": 54}]}, "ground_state": {"method": "r²SCAN", "program": "dft", "energy_above_hull_meV_per_atom": 0}, "notes_on_the_results": {"notes": ["The values with spin–orbit coupling rest on a further run, with no atom moved and the spins started along c. All the others leave it out. ", "By their coarse meshes of k-points, the list's energies can be several meV off.", "The magnetic order is undecided, since the lowest states are too close to rank with confidence. One of them has opposed spins and no net moment, and the values are for another. Spins are opposed in all of the Np1–Np2 pairs at 3.99 Å and in all of the Np1–Pu pairs at 4.01 Å.", "This is the lowest state found from 16 collinear starts. The list's distances and energies, per Np or Pu atom, are from rougher runs with fewer k-points, on the structure relaxed from parallel spins. With the two compared states relaxed and with the full k-points, the lowest of them no longer lies lower. The list leaves out further states, from +0.3 up.", "Spin–orbit coupling takes the ground state's density of states at the Fermi level from 0.42 to 0.63 per eV per atom. So large a change may come from a sharp peak, and is then unreliable."]}}